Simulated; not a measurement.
{"formula": "LuB2C", "space_group": "Pbam", "property": "electric field gradients and quadrupole couplings", "method": {"name": "r²SCAN", "program": "dft", "known_error": "In our tests on 74 crystals, 83 quadrupole couplings of various elements lay typically 10% from the measured ones, and within 25% four times in five, though small ones can be far off."}, "notes": ["The gradients are for atoms at rest. Vzz is the tensor's principal value of largest size. A coupling is the size of eQVzz/h, for the isotope's tabulated quadrupole moment Q (Stone, IAEA, INDC(NDS)-0833, 2021). A site's number counts its element's sites in the structure's order.", "Spin–orbit coupling is left out, which can move the gradients at and beside Lu. In our tests it moved some heavy elements' by next to nothing, and Bi's in Bi₂Se₃ by over half."], "caution": "Some of these results are doubtful; see the notes after them.", "structure": {"cell": {"a": 6.664, "b": 6.769, "c": 3.576}, "sites": [["Lu", "4g", 0.1889, 0.193, 0], ["B", "4h", 0.0963, 0.9071, 0.5], ["B", "4h", 0.1531, 0.4674, 0.5], ["C", "4h", 0.041, 0.6782, 0.5]], "relaxed_in": "r²SCAN", "starting_structure": "a calculated one from the Materials Project"}, "values": {"sites": {"Lu": {"Vzz_1e21_V_per_m2": -8.31, "asymmetry": 0.32, "isotope": "175Lu", "quadrupole_coupling_size_MHz": 701, "highest_NQR_line_MHz": 149}, "B1": {"Vzz_1e21_V_per_m2": 1.12, "asymmetry": 0.25, "Vzz_axis": "along c", "isotope": "11B", "quadrupole_coupling_size_MHz": 1.09, "highest_NQR_line_MHz": 0.553}, "B2": {"Vzz_1e21_V_per_m2": 0.87, "asymmetry": 0.46, "Vzz_axis": "along c", "isotope": "11B", "quadrupole_coupling_size_MHz": 0.858, "highest_NQR_line_MHz": 0.444}, "C": {"Vzz_1e21_V_per_m2": 0.83, "asymmetry": 0.38}}}, "ground_state": {"method": "r²SCAN", "program": "dft", "energy_above_hull_meV_per_atom": 0, "magnetic_order": "none"}, "notes_on_the_results": {"notes": ["By Löwdin's projections, B1's p orbital along the axis of Vzz holds 0.82 electrons, and the two across it 0.86 each on average; B2's p orbital along the axis of Vzz holds 0.81 electrons, and the two across it 0.80 each on average. These counts move charge from anions to cations, so they compare only between sites with like neighbours, and to about 0.03 electron. In our tests an imbalance of under 0.2 electron followed the gradient poorly.", "At Lu and C, a coarser mesh of k-points may change the gradient by up to a quarter, or by 0.04 × 10²¹ V/m² where it is small."]}, "run_times": {"this_property": ["r²SCAN single point with electric field gradients, 2 runs (16 atoms): 9 s (576 k-points) and 13 s (1,152 k-points) on 16 vCPUs (AMD EPYC).", "r²SCAN single point (16 atoms, 576 k-points): 31 s on 16 vCPUs (Intel Xeon).", "Together these used 14 vCPU-minutes."]}}